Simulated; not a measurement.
{"formula": "Zr3SiO8", "space_group": "I-42m", "property": "core-level binding energy in X-ray photoemission", "of": {"line": "Si 2p3/2"}, "method": {"name": "HSE06 without the valence electrons' spin–orbit coupling, with a core electron taken out of one atom in a supercell of 96 atoms, and the valence electrons relaxed (ΔSCF)", "program": "dft", "known_error": "In our tests without moments, this calculation in HSE06 missed 25 measured lines of B to Ti by 0.45 eV on average, mostly on the low side."}, "notes": ["The hole leaves the supercell charged. The DFT code adds 0.44 eV for its periodic images, with the electrons' permittivity of 4.4 to 4.7 that it gives in r²SCAN.", "Counted from the valence band's top, an energy tells as much of that top as of the atom's charge, and a spectrum that is counted from the Fermi level would lie higher.", "The energies are the calculation's own, with no measured line to set their scale. In the supercell, the DFT code's search for a lower state of the electrons was off. Satellites, vibrations and surfaces are left out.", "The remaining notes are on the crystal's structure and ground state.", "The gap in r²SCAN is typically 20 to 30% too narrow, by our tests."], "values": {"binding_energy_from_the_valence_band_top_eV": 98.52, "counted_from": "the valence band's top"}, "structure": {"cell": {"a": 4.966, "c": 10.455}, "sites": [["Zr", "2a", 0, 0, 0], ["Zr", "4d", 0, 0.5, 0.25], ["Si", "2b", 0, 0, 0.5], ["O", "8i", 0.1893, 0.1893, 0.1613], ["O", "8i", 0.201, 0.201, 0.4161]], "relaxed_in": "r²SCAN", "starting_structure": "a calculated one from the Open Quantum Materials Database"}, "ground_state": {"method": "r²SCAN", "program": "dft", "energy_above_hull_meV_per_atom": 47, "magnetic_order": "none"}, "notes_on_the_results": {"notes": ["The same calculation in plain r²SCAN gives 100.99 eV. Part of that difference is the core's own, and alike in all of the element's crystals."]}, "run_times": {"this_property": ["HSE06 single point (12 atoms, 72 k-points): 16 s on 16 vCPUs (AMD EPYC).", "r²SCAN DFPT permittivity and Born charges with their ground state (12 atoms, 75 k-points, further k-points of its own for the field's response): 14 s on 4 vCPUs (AMD EPYC).", "pydefect, image-charge correction: 1 s on 4 vCPUs (AMD EPYC).", "HSE06 ΔSCF core-level binding energy from a ground state and a spin-polarised core-hole run (96 atoms, 9 k-points): 15 min on 32 vCPUs (AMD EPYC).", "r²SCAN single point (12 atoms, 72 k-points): 7 s on 4 vCPUs (AMD EPYC).", "r²SCAN ΔSCF core-level binding energy from a ground state and a spin-polarised core-hole run (96 atoms, 9 k-points): 86 s on 16 vCPUs (AMD EPYC).", "Together these used 8.4 vCPU-hours."]}}